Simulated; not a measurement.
{"formula": "Ce2PH2Cl", "space_group": "P-3m1", "property": "magnetic ground state among collinear orders", "method": {"name": "r²SCAN", "program": "dft", "known_error": "On compounds of Ce, Yb and the actinides in our tests, it told rightly whether a magnet has a net moment or is an antiferromagnet in 29 of 41, and gave moments to 30 of 43 that have no magnetic order. Its competing phases and elements may have used any of our builds. Put on one zero, their energies agreed within 0.13 meV per atom in nine of ten, but about one magnetic run in fifty ended in another state."}, "notes": ["The moments are spins alone, and a site's is that within a sphere whose radius is about 0.4 of its atom's shortest bond.", "r²SCAN leaves the 4f electron of trivalent Ce at the Fermi level, which can make an insulator a metal. A partly filled 4f shell has several states in r²SCAN, and a calculation can end in one that is up to 0.1 eV per atom above the lowest.", "Beside the open 4f shell of trivalent Ce, Eu or Yb, the gap in r²SCAN usually opens at the 4f levels, and was 4 to 8 times too narrow in our tests on five oxides.", "The moment on Ce is the spin alone, without the orbital moment, which opposes the spin and is usually larger."], "caution": "Some of these results are doubtful; see the notes after them.", "values": {"magnetic_order": "antiferromagnetic", "kind_of_order_is_decided_in_this_method": false, "net_moment_μB_per_formula_unit": 0.0, "site_moments_μB": {"Ce": [0.94, -0.94]}, "list_of_orders": [{"order": "spins opposed in 2/3 of the Ce–Ce pairs at 4.03 Å, 1/3 at 4.28 Å, 1/3 at 4.86 Å and all at 6.32 Å", "energy_meV_per_magnetic_atom": -0.8}, {"order": "spins opposed in none of the Ce–Ce pairs at 4.03 Å, all at 4.28 Å, none at 4.86 Å and none at 6.32 Å", "energy_meV_per_magnetic_atom": -0.7}, {"order": "the ground state's order (spins opposed in none of the Ce–Ce pairs at 4.03 Å, all at 4.28 Å, all at 4.86 Å and all at 6.32 Å)", "energy_meV_per_magnetic_atom": -0.6}, {"order": "spins opposed in 2/3 of the Ce–Ce pairs at 4.03 Å, 1/3 at 4.28 Å, 2/3 at 4.86 Å and none at 6.32 Å", "energy_meV_per_magnetic_atom": -0.6}, {"order": "parallel spins", "energy_meV_per_magnetic_atom": 0}]}, "structure": {"cell": {"a": 4.032, "c": 7.858}, "sites": [["Ce", "2d", "1/3", "2/3", 0.2284], ["P", "1a", 0, 0, 0], ["H", "2d", "1/3", "2/3", 0.7391], ["Cl", "1b", 0, 0, 0.5]], "relaxed_in": "r²SCAN", "starting_structure": "a calculated one from the Alexandria database"}, "ground_state": {"method": "r²SCAN", "program": "dft", "energy_above_hull_meV_per_atom": 11}, "notes_on_the_results": {"notes": ["By their coarse meshes of k-points, the list's energies can be several meV off.", "The lowest orders that were compared lie within 1 meV per magnetic atom of each other, so in this method the crystal would order only below about 10 K, if at all, unless other pairs of spins couple more strongly.", "The magnetic order is undecided, since the lowest states are too close to rank with confidence. One of them has a net moment of 2.0 μB per formula unit, and the values are for another. Spins are parallel out to 4.03 Å, and opposed in all of the Ce–Ce pairs at 4.28 Å and in all at 4.86 Å. The spins form alternating (001) layers, 3.6 to 4.3 Å apart. The pairs that Cl bridges at over 140° are Ce–Cl–Ce at 6.32 Å (180°), all opposed.", "This is the lowest state found from nine collinear starts. The list's distances and energies, per Ce, are from rougher runs with fewer k-points, on the structure relaxed from parallel spins. With the full k-points, and relaxed only where that promised a gain, this state lies 0.6 meV per Ce below parallel spins. Relaxing this order promised next to no gain, so its structure is the one to which the parallel start relaxed. The order that is lowest in the list has no final run to set against this one, so the pattern of the opposed spins is in doubt. The gap depends on the order: in r²SCAN and on the same k-points, another state, with a net moment of 2.0 μB per formula unit, has a gap that is 0.10 eV narrower. The list leaves out further states, from −0.2 up.", "The search for the ground state has two passes, and its times and messages cover both. That descent is used where it ends clearly lower. The competing phases had no such descent, so a magnetic one may have a lower state too, which would raise the crystal against it. Other runs, those with parallel spins too, may have ended in higher fillings of the orbitals with no warning, so the differences between the magnetic orders can be off either way.", "The filling of the orbitals can lower the symmetry, and so split sites and k-points that would be equivalent. The space group, polarity and names of k-points here are those of the structure with any slight distortion averaged out."]}}